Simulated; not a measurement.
{"formula": "K2PaF6", "space_group": "P4_2/mnm", "property": "effective masses", "method": {"name": "r²SCAN without spin–orbit coupling or phonons, as the bare bands' conductivity masses, averaged over each edge's carriers at 300 K", "program": "The DFT code and BoltzTraP2 26.3.1"}, "notes": ["A carrier's mass is the harmonic mean over directions.", "The distance to the next band is the least at one k-point, among the states within 0.1 eV of the edge.", "A density-of-states mass is that of one band with both spins which would hold as many carriers.", "The moments are held in their order, which a real crystal may have lost at 300 K. Another order, even of nearly the same energy, can halve or double a heavy mass.", "Values are capped at 50 mₑ. A heavier mass is only rough, and the interpolation's noise can make it far too light.", "In reality an actinide's 5f bands are much changed by spin–orbit coupling and by correlation, which are left out, so the figures for any edge that is made of them are only a rough guide.", "The remaining notes are on the crystal's structure and ground state.", "Few compounds of Pa have been made, so a missing competing phase is likelier than usual.", "A partly filled 5f shell has several states in r²SCAN, and a calculation can end in one that is up to 0.1 eV per atom above the lowest, with another gap and another ranking of the magnetic orders.", "r²SCAN puts the filled 5f levels of protactinium too high and the empty ones too low, so the real gap may be much wider than r²SCAN's, as it was by 1.5 to 2 eV in our tests of three dioxides.", "With spin–orbit coupling a gap in r²SCAN is usually too narrow, so it needn't be nearer the real one than the gap without.", "r²SCAN can choose the wrong magnetic order, or give one to a crystal that really has none."], "caution": "Some of these results are doubtful; see the notes after them.", "values": {"electron_mass_mₑ": 11, "electron_masses_by_direction_mₑ": {"in the ab plane": 8.5, "along c": 21}, "electron_density_of_states_mass_mₑ": 2.7, "effective_density_of_conduction_states_at_300_K_per_cm3": 1.1e+20, "conduction_bottom_at": "Γ", "distance_to_the_next_conduction_band_of_its_spin_eV": 0.0, "distance_to_the_conduction_bottom_of_the_other_spin_eV": 0.06, "hole_mass_mₑ": "over 50", "hole_masses_by_direction_mₑ": {"in the ab plane": "over 50", "along c": "over 50"}, "hole_density_of_states_mass_mₑ": 24, "effective_density_of_valence_states_at_300_K_per_cm3": 2.9e+21, "valence_top_at": "Γ", "distance_to_the_next_valence_band_of_its_spin_eV": 0.0, "distance_to_the_valence_top_of_the_other_spin_eV": "over 3"}, "structure": {"cell": {"a": 5.698, "c": 11.775}, "sites": [["K", "4e", 0, 0, 0.3352], ["Pa", "2a", 0, 0, 0], ["F", "4f", 0.2738, 0.2738, 0], ["F", "8j", 0.3197, 0.3197, 0.3595]], "relaxed_in": "r²SCAN", "starting_structure": "a calculated one from the Open Quantum Materials Database"}, "ground_state": {"method": "r²SCAN", "program": "dft", "energy_above_hull_meV_per_atom": 59, "magnetic_order": "ferromagnetic", "kind_of_order_is_decided_in_this_method": false}, "notes_on_the_results": {"notes": ["Holes, whose edge lies at Γ: 170 mₑ in the ab plane and over 100000 along c, with a harmonic mean of 260. Their density-of-states mass, that of one band with both spins which would hold as many carriers as all their valleys do, is 23.8 mₑ. Two bands of one spin meet at the edge, to within 5 meV. The other spin's edge lies about 5.53 eV lower.", "The gap of these bands, 1.74 eV, is well under HSE06's, 3.16, so their edges may be other states than the real ones, or have other shapes.", "The remaining notes are on the crystal's structure and ground state.", "The crystal lies 59 meV per atom above another structure of this formula, one built by analogy with a form of K₂UF₆, in space group Immm.", "The ground state's moments on protactinium are the spins alone, without the orbital moments that spin–orbit coupling brings. The real moments on protactinium, and their order, may be quite different, or they may vanish.", "The magnetic order is undecided, since the lowest states are too close to rank with confidence."], "on_the_method": {"known_error": "We have no test on magnets or on bands as narrow as its electrons' and holes', whose masses depend strongly on the functional, and whose real carriers often hop as small polarons."}}, "run_times": {"this_property": ["r²SCAN single point with band energies, 7 runs (18 atoms, 100 k-points, spin-polarised): from 6 s (bands at 3 k-points) to 71 s (bands at 320 k-points) on 16 vCPUs, summing to 3.0 min.", "BoltzTraP2, band interpolation and Boltzmann transport (18 atoms, 24 bands, 150 irreducible k-points): 15 s on 4 vCPUs (AMD EPYC).", "Together these used 48 vCPU-minutes."]}}